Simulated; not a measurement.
{"formula": "Ge2SeS", "space_group": "Pmc2_1", "property": "point defect", "of": {"defect": "As on Ge's site", "site": ["Ge", "2b", 0.5, 0.3558, 0.2485]}, "method": {"name": "HSE06 supercell at one k-point, with the atoms held where r²SCAN+rVV10 left them after a search in PBEsol, and corrected for its size", "program": "VASP 6.6.1, with our DFT code for the band gap and the permittivities, our DFT code for the step to the valence-band top, and pydefect 0.10.1 for the correction", "known_error": "Twenty donors' levels were 0.13 eV from measured ones on average, but the eight deeper than 0.1 eV were 0.3 off and the worst 1.2. Any check of this hybrid's levels against measurement, here or in the notes, used r²SCAN's step from the supercell's highest filled level to the valence-band top. None was repeated with the hybrid's own step, which is used here. That step is calculated in our DFT code, and is taken to be the same in VASP."}, "notes": ["Charges from +1 to −1 were calculated, in a supercell of 48 atoms whose images lie 9.7 Å apart. There, at one mean-value k-point, away from Γ, VASP relaxed eleven defect structures with PBEsol, and then, with r²SCAN+rVV10, the best at each charge that the defect held. A relaxation stops, often at its first step in the second functional, once it is predicted to gain under 4 meV more in the first or 8 meV in the second, and that gain is counted. One that runs out of steps may have up to 50 meV left. The size correction (after Kumagai and Oba) uses a static permittivity of 17 to 22 by axis. Of two sites it is on the one that is lowest at a charge of +1, by 0.06 eV in PBEsol. Its other charges were started only there, and on another site its levels may differ.", "Only the nearest neighbours are listed, so longer bonds may be left out.", "The remaining notes are on the crystal's structure and ground state.", "The gap in r²SCAN+rVV10 is typically 20 to 30% too narrow, by our tests."], "values": {"host_band_gap_eV": 1.55, "stable_charges": [1, -1], "transition_levels": [{"charges": "+1/-1", "above_valence_band_eV": 0.98, "below_conduction_band_eV": 0.57}]}, "structure": {"cell": {"a": 3.703, "b": 4.499, "c": 10.748}, "sites": [["Ge", "2a", 0, 0.1086, 0], ["Ge", "2b", 0.5, 0.3558, 0.2485], ["Se", "2a", 0, 0.2617, 0.7685], ["S", "2b", 0.5, 0.2392, 0.4682]], "relaxed_in": "r²SCAN+rVV10", "starting_structure": "a calculated one from the Materials Project"}, "ground_state": {"method": "r²SCAN+rVV10", "program": "our DFT code", "energy_above_hull_meV_per_atom": 31, "magnetic_order": "none"}, "notes_on_the_results": {"notes": ["VASP then ran HSE06 on four of the defect's structures and on the perfect cell, with the atoms held. Those are the states that were stable in r²SCAN or might become so, and the hybrid hasn't tested any other charge. The valence-band top is the perfect cell's highest level, moved by HSE06's own step from its k-point to the true top, and the gap of 1.6 eV is HSE06's by our DFT code. The step from the perfect cell's highest filled level to the valence-band top is 0.27 eV, by two HSE06 runs in our DFT code on r²SCAN+rVV10's structures: the perfect supercell at its one k-point, and the crystal's own cell on a k-mesh. Having only one k-point shifts that level, usually downwards through the exact exchange, and counting the step from it cancels that error.", "As the Fermi level rises through the gap, the defect's charge goes from +1 to −1. (+1/−1) lies 0.98 eV above the valence-band top and 0.57 eV below the conduction-band bottom. It takes more than one electron at once (negative U), and there the charge 0 lies 0.12 eV higher.", "Counting from the valence-band top, the study from r²SCAN+rVV10's energies, in the same gap, has (+1/−1) at 0.96 eV.", "At a charge of +1, it has 1 S at 2.29 Å and 2 Se at 2.43 Å, where Ge had 1 S at 2.42 Å and 2 Se at 2.54 Å, and lies 0.3 Å off the site. At a charge of −1, it has 1 S at 2.33 Å, 1 Se at 2.45 Å and 1 Ge at 2.62 Å, where Ge had 1 S at 2.42 Å and 2 Se at 2.54 Å (of which 2 Se are now 3.04 to 3.68 Å away), and lies 1.1 Å off the site."]}, "run_times": {"this_property": ["Our DFT code, r²SCAN single point, 2 runs (8 atoms): 10 s (60 k-points) and 10 s (210 k-points) on 4 vCPUs (Intel Xeon 6975P-C).", "Our DFT code, r²SCAN single point with band energies, 5 runs (8 atoms): from 6 s (60 k-points, bands at 10 k-points) to 17 s (60 k-points, bands at 84 k-points) on 4 vCPUs, summing to 50 s.", "Our DFT code, HSE06 single point with band energies (8 atoms, 96 k-points, bands at 4 k-points): 69 s on 16 vCPUs (AMD EPYC).", "Our DFT code, r²SCAN DFPT Γ-point phonons, permittivity and Born charges with their ground state (8 atoms, 120 k-points, 360-point k-mesh for the density and further k-points of its own for the field's response): 1.8 min on 16 vCPUs (AMD EPYC).", "pydefect, finite-size charge corrections, 21 runs: 2 to 4 s each on 4 vCPUs, summing to 46 s.", "Our DFT code, HSE06 single point of the perfect supercell for the step to the valence-band top (48 atoms, 1 k-point): 8 s on 16 vCPUs (Intel Xeon).", "Our DFT code, HSE06 single point with band edges for the step to the valence-band top (8 atoms, 126 k-points): 11 s on 16 vCPUs (Intel Xeon).", "Its runs, timed or not, include those on the perfect crystal, and the semilocal search for the defect's structures."]}}